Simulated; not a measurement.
{"formula": "MgHgSi2P4", "space_group": "I-4", "property": "point defect", "of": {"defect": "Hg on Mg's site"}, "method": {"name": "HSE06 supercell at one k-point, with the atoms held where r²SCAN left them after a search in PBEsol, and corrected for its size", "program": "VASP 6.6.1, with our DFT code for the band gap and the permittivities, and pydefect 0.10.1 for the correction"}, "notes": ["Charges from +2 to −2 were calculated, in a supercell of 48 atoms whose images lie 10.4 Å apart. There, at one mean-value k-point, away from Γ, VASP relaxed 15 defect structures with PBEsol, and then, with r²SCAN, the best at each charge that the defect held. A relaxation stops, often at its first step in the second functional, once it is predicted to gain under 4 meV more in the first or 8 meV in the second, and that gain is counted. One that runs out of steps may have up to 50 meV left. The size correction (after Kumagai and Oba) uses a static permittivity of 12.2 to 13.0 by axis.", "VASP then ran HSE06 on three of the defect's structures and on the perfect cell, with the atoms held. Those are the states that were stable in r²SCAN or might become so, and the hybrid hasn't tested any other charge. The valence-band top is the perfect cell's highest level, moved by r²SCAN's step from its k-point to the true top, and the gap of 2.2 eV is HSE06's by our DFT code. These values leave out spin–orbit coupling, which hardly changes the ground state's gap.", "An electron that might trap itself beside it wasn't sought. Only the nearest neighbours are listed, so longer bonds may be left out.", "The remaining notes are on the crystal's structure and ground state.", "The gap in r²SCAN is typically 20 to 30% too narrow, by our tests."], "caution": "Some of these results are doubtful; see the notes after them.", "structure": {"cell": {"a": 5.675, "c": 10.427}, "sites": [["Mg", "2a", 0, 0, 0], ["Hg", "2c", 0, 0.5, 0.25], ["Si", "2b", 0, 0, 0.5], ["Si", "2d", 0, 0.5, 0.75], ["P", "8g", 0.2064, 0.7467, 0.6231]], "relaxed_in": "r²SCAN", "starting_structure": "a calculated one from the Open Quantum Materials Database"}, "values": {"host_band_gap_eV": 2.2, "stable_charges": [0], "transition_levels": []}, "ground_state": {"method": "r²SCAN", "program": "our DFT code", "energy_above_hull_meV_per_atom": 0, "magnetic_order": "none"}, "notes_on_the_results": {"notes": ["A carrier is widely spread in the hybrid. In so small a cell its exchange with itself and the size correction then make its level too deep, so that isn't settled.", "A charge of +1 isn't counted, since its last carriers are probably the band's own, which only so small a cell holds near the defect.", "As the Fermi level rises through the gap, the defect's charge seems to go from +1 to 0. (+1/0) isn't settled, and came out 0.10 eV above the valence-band top and 2.10 eV below the conduction-band bottom. No negative state was found to be stable in the gap.", "Counting from the valence-band top, the study from r²SCAN's energies, in the same gap, has no level in the gap.", "At a charge of 0, it has 4 P at 2.54 Å, where Mg had 4 P at 2.53 Å. At a charge of +1, with one unpaired electron and 58% of the atoms' spin on five P and one Hg, it has 4 P at 2.56 Å, where Mg had 4 P at 2.53 Å.", "At a charge of +1 a carrier has a wide orbital, which in so small a cell gains up to 0.13 eV too much by exchange with itself, so it may be bound that much less."], "on_the_method": {"known_error": "This sort of defect wasn't checked systematically, but donors' levels deeper than 0.1 eV were 0.3 eV from measured ones on average, and anion vacancies' 0.5 eV."}}, "run_times": {"this_property": ["Our DFT code, r²SCAN single point (8 atoms, 4×4×4 k-mesh): 7 s on 4 vCPUs (AMD EPYC).", "Our DFT code, HSE06 single point with band energies (8 atoms, 4×4×4 k-mesh, bands at 6 k-points): 59 s on 16 vCPUs (AMD EPYC).", "Our DFT code, r²SCAN single point with band energies (8 atoms, 5×5×5 k-mesh, bands at 4 k-points): 7 s on 4 vCPUs (AMD EPYC).", "Our DFT code, r²SCAN DFPT Γ-point phonons, permittivity and Born charges with their ground state (8 atoms, 5×5×5 k-mesh, further k-points of its own for the field's response): 32 s on 16 vCPUs (AMD EPYC).", "pydefect, finite-size charge corrections, 17 runs: 2 s each on 4 vCPUs, summing to 34 s.", "Its runs, timed or not, include those on the perfect crystal, and the semilocal search for the defect's structures."]}}